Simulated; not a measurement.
{"property": "capture of carriers at a defect's level", "host": "wurtzite GaN", "formula": "GaN", "space_group": "P6_3mc", "defect": "Ge on a site of Ga next to Mn on a site of Ga", "symbol": "Ge_Ga–Mn_Ga", "level": "(+1/0)", "series": ["Capture at the levels of Ge_Ga–Mn_Ga in wurtzite GaN", "Capture at the (+1/0) level of Ge_Ga in wurtzite GaN, alone and with a neighbouring defect", "Capture at the (+1/0) level of Mn_Ga in wurtzite GaN, alone and with a neighbouring defect"], "method": "Every value is calculated by DFT, and not measured, in our plane-wave PAW DFT code. Each is under its method's name: the screened hybrid HSE06; DD-r²SCAN, which is r²SCAN with a share of 1/ε∞ = 0.184 of unscreened exact exchange; the middle-range hybrid HISS; or plain r²SCAN, whose gap is too narrow. The cell has 156 sites, on r²SCAN's lattice, with one mean-value k-point and smooth cutoffs centred on 480 eV (HSE06 and HISS) and 510 eV (DD-r²SCAN and r²SCAN). Each charge's start came from a search of many sites, shapes and spins in r²SCAN and HSE06, on an earlier build. HSE06 relaxed those starts. To find two states that a downhill path joins, one charge's structure is then given the other charge and relaxed. Each method relaxed both states at those spins, and followed each along the line through the minima, with closed shells kept unpolarised. Lower electronic states were searched for at both minima's structures, and not at the other points. The points take a looser SCF tolerance than the default, which moved a test's energy by under 0.2 meV. Where the carrier leaves its orbital on the defect, the difference of the two curves is extended as a straight line. Levels have Kumagai and Oba's correction (Phys. Rev. B 89, 195205), and count from that method's own band edges. The ions beyond the cell are added, as a second vibration that a point charge displaces, to the relaxation energies, Huang–Rhys factors, light, barriers and cross-sections. Cross-sections follow Alkauskas, Yan and Van de Walle (Phys. Rev. B 90, 075202), on each method's anharmonic curves. All take HSE06's electron–phonon coupling with the bands within 26 meV of the edge, uncorrected for the cell's charge, and a point charge's Sommerfeld factor at HSE06's harmonic mean mass. That analysis is by our own code. There is no spin–orbit coupling, dispersion term, vibrational entropy or narrowing of the gap by vibrations.", "lab_check": {"result": "This kind missed most of the marks that were set before it was compared with measurements. Only its levels passed. The figures are HSE06's, mostly for Si, Ge and GaN, and no gate oxide or silicon nitride was checked.", "levels": "Passed in HSE06 and DD-r²SCAN, and missed in the other two. 55 of 57 were found, and missed by 0.13 eV on average (10% of the gap), and by up to 0.67. DD-r²SCAN's missed by 0.13, HISS's by 0.18 and r²SCAN's by 0.28. Differences within a host missed by 0.14 eV, which is 90% of their mean size, though those over 0.2 eV had the right sign in 93% of pairs. The only three in oxides (Ga₂O₃ and ZnO) were all about 0.4 eV too shallow (34 to 71% of their depth). HSE06's gaps of GaN and AlN are 8% too narrow, and the other hybrids' 5 to 16% too wide. Oxides' gaps may be further off.", "relaxation_energies": "Missed. 20 were too large by 0.17 eV on average (53% of the measured mean), as an offset and not a factor, and the other hybrids' were larger still. In GaN about 0.07 eV of that comes from how the measured ones are defined. Changes within a host were good to 28%, and those over 0.1 eV had the right sign in 96% of pairs. Ten phonon energies were 37% too low, largely as they leave out the ions beyond the cell.", "light": "Missed. All 16 energies were too low, by 0.45 eV on average (17%; DD-r²SCAN's missed by 12% and HISS's by 11%) and by up to 1.3 in ZnO, though changes over 0.2 eV within a host all had the right sign. Ten widths in GaN were within 11% on average, but their order was unreliable.", "cross_sections": "Missed badly. 30 of 44 got a value. The 16 that release under three times their relaxation energy were off by a median factor of 10, and by up to 10⁵. The other 14 were off by a median factor of about 6,000, and by up to 10¹⁰ or more, nearly all too low, as were all 7 at attractive centres.", "barriers": "Missed. The cross-sections' own had a value for only 11, which missed by 0.02 eV on average, or as much as their size. Of the 16 classical barriers on the curves, 8 were under 0.1 eV, and the rest were 0.12 to 2.3 eV. So a high barrier or a small cross-section here doesn't show that the real capture is slow."}, "known_error": "A random sample, of 69 levels of 25 defects, was repeated in HSE06 in a cell about twice as large, at one k-point. In gaps over 2 eV the levels moved by 0.3% of the gap on average, the relaxation energies by 1.5% of their mean and the barriers by 5% of theirs. In narrower gaps those were 1.3%, 7% and 27%, the last mostly in a few cases. Cross-sections typically moved under twofold, but at worst by over 10⁵ (in Ge). By the later, fuller set of those repeats, about one in nine distances between the minima, and one in seven Huang–Rhys factors, moved by 10% or more. Searching 26 crossings in all coordinates changed their barriers by about 20% of their mean, and lowered 5 by over 0.1 eV. In a small cell, VASP's HSE06 repeated 172 sums of the two relaxation energies to 0.3% of their mean in the wider gaps, and to 0.5% in the narrower. In one more it ended in another electronic state, and was 55% higher. A barrier that rests on an extended curve is rough. Searching 61 defects again, with three times the random moves, found a lower state at 7 of their 183 stable charges (4%).", "definitions": "Q is the mass-weighted distance along the straight line from the higher charge's minimum (x = 0) to the lower's (x = 1). A charge's relaxation energy is its energy at the other's structure above its own minimum. Its phonon energy is from the cell's curvature along Q about that minimum, and its Huang–Rhys factor counts the phonons in its relaxation. A barrier on the curves is the least classical energy at which the two states meet, with the carrier at its band's edge. Tunnelling or a crossing off the line can make a real activation energy far lower, and a repulsive centre's field adds to it. Marcus's is (released − λ)²/4λ, for the mean relaxation energy λ, where the two are within twofold. A capture is inverted if it releases more than the final charge's relaxation energy. Light's energies are vertical ones, between the level and that band's edge. They're given where they lie in the gap and both charges keep the carrier on the defect, and don't show that it glows. A width is at half height, for a Gaussian. It takes one vibration along the line for all those in the cell, and so is narrower than they would give wherever soft and stiff ones both take part. A cross-section is for direct capture by many phonons alone, into one final structure, and is the coefficient over √(3kT/m), with the density-of-states mass. It leaves out capture through excited or hydrogen-like states, other vibrations, Auger capture and light, so a real one can be far larger. The carrier is taken to be in its band, though many oxides trap holes by themselves. A host's atom between the sites, with an empty site beside it, has sometimes just swung aside by about 1 Å, with its bonds whole. A small v is a vacancy.", "band_gap_eV": {"HSE06": 3.21, "DD-r²SCAN": 3.69, "HISS": 4.06, "r²SCAN": 2.36}, "level_above_valence_band_eV": {"HSE06": 1.2, "DD-r²SCAN": 1.35, "HISS": 1.27, "r²SCAN": 1.02}, "distance_between_the_minima_u½Å": {"HSE06": 1.31, "DD-r²SCAN": 1.28, "HISS": 1.3, "r²SCAN": 1.25}, "longest_move_of_an_atom_Å": {"HSE06": 0.16, "DD-r²SCAN": 0.16, "HISS": 0.17, "r²SCAN": 0.15}, "part_of_each_relaxation_energy_from_ions_beyond_the_cell_eV": 0.14, "states": [{"charge": 1, "net_spin_μB": 4, "structure_in_HSE06": "One Ge lies on a 4-fold site of Ga, with 4 N at 1.85 to 1.89 Å. One Mn lies on a 4-fold site of Ga, with 4 N at 1.92 to 2.08 Å. Those two atoms are 3.24 Å apart.", "relaxation_energy_eV": {"HSE06": 0.65, "DD-r²SCAN": 0.63, "HISS": 0.7, "r²SCAN": 0.57}, "phonon_energy_meV": {"HSE06": 53, "DD-r²SCAN": 54, "HISS": 57, "r²SCAN": 50}, "Huang_Rhys_factor": {"HSE06": 11.0, "DD-r²SCAN": 11.0, "HISS": 11.0, "r²SCAN": 10.0}}, {"charge": 0, "net_spin_μB": 5, "structure_in_HSE06": "One Ge lies on a 4-fold site of Ga, with 4 N at 1.83 to 1.89 Å. One Mn lies on a 4-fold site of Ga, with 4 N at 2.06 to 2.11 Å. Those two atoms are 3.21 Å apart.", "relaxation_energy_eV": {"HSE06": 0.73, "DD-r²SCAN": 0.73, "HISS": 0.81, "r²SCAN": 0.63}, "phonon_energy_meV": {"HSE06": 52, "DD-r²SCAN": 53, "HISS": 56, "r²SCAN": 50}, "Huang_Rhys_factor": {"HSE06": 13.0, "DD-r²SCAN": 13.0, "HISS": 14.0, "r²SCAN": 11.0}}], "electron_capture": {"reaction": "Ge_Ga–Mn_Ga(+1) + e⁻ → Ge_Ga–Mn_Ga(0)", "centre": "attractive", "energy_released_eV": {"HSE06": 2.01, "DD-r²SCAN": 2.34, "HISS": 2.79, "r²SCAN": 1.35}, "Marcus's_barrier_eV": {"HSE06": 0.64, "DD-r²SCAN": 1.01, "HISS": 1.38, "r²SCAN": 0.23}, "emitted_light_eV": {"HSE06": 1.29, "DD-r²SCAN": 1.62, "HISS": 1.98, "r²SCAN": 0.72}, "its_width_at_0_K_eV": {"HSE06": 0.51, "DD-r²SCAN": 0.51, "HISS": 0.55, "r²SCAN": 0.46}, "absorbed_light_that_frees_the_carrier_eV": {"HSE06": 2.66, "DD-r²SCAN": 2.98, "HISS": 3.49, "r²SCAN": 1.91}, "doubts_on_the_cross_section": "The coupling is that of one of several orbitals of nearly the same energy, so the carrier's own may differ. An attractive centre often captures much faster through its hydrogen-like states.", "direct_multiphonon_cross_section_at_300_K_cm²": {"HSE06": 2.7e-20, "DD-r²SCAN": 2.9e-22, "HISS": 5e-24, "r²SCAN": 1e-17}, "its_range_among_the_hybrids_in_decades": 3.7, "in_HSE06": {"coupling_eV_per_u½Å": 0.0059, "coupling_taken_at": "Ge_Ga–Mn_Ga(0)", "Sommerfeld_factor_at_300_K": 7.4, "coefficient_at_300_K_cm³_per_s": 7.1e-13, "cross_section_cm²": {"150 K": 1.8e-20, "450 K": 7.3e-20}, "its_activation_energy_near_300_K_eV": 0.05}}, "hole_capture": {"reaction": "Ge_Ga–Mn_Ga(0) + h⁺ → Ge_Ga–Mn_Ga(+1)", "centre": "neutral", "energy_released_eV": {"HSE06": 1.2, "DD-r²SCAN": 1.35, "HISS": 1.27, "r²SCAN": 1.02}, "barrier_rests_on_an_extended_curve_in": "HSE06, DD-r²SCAN and r²SCAN", "Marcus's_barrier_eV": {"HSE06": 0.1, "DD-r²SCAN": 0.16, "HISS": 0.09, "r²SCAN": 0.07}, "emitted_light_eV": {"HSE06": 0.55, "DD-r²SCAN": 0.71, "HISS": 0.57, "r²SCAN": 0.45}, "its_width_at_0_K_eV": {"HSE06": 0.43, "DD-r²SCAN": 0.43, "HISS": 0.45}, "absorbed_light_that_frees_the_carrier_eV": {"HSE06": 1.93, "DD-r²SCAN": 2.07, "HISS": 2.08, "r²SCAN": 1.65}, "direct_multiphonon_cross_section_at_300_K_cm²": {"HSE06": 4.1e-17, "DD-r²SCAN": 7e-18, "HISS": 3.1e-17, "r²SCAN": 7.9e-17}, "its_range_among_the_hybrids_in_decades": 0.8, "in_HSE06": {"coupling_eV_per_u½Å": 0.01, "coupling_taken_at": "Ge_Ga–Mn_Ga(+1)", "Sommerfeld_factor_at_300_K": 1.0, "coefficient_at_300_K_cm³_per_s": 4.1e-10, "cross_section_cm²": {"150 K": 4e-17, "450 K": 5.3e-17}, "its_activation_energy_near_300_K_eV": 0.01}}, "agreement_between_methods": {"the_level_lies": {"in the gap's lower half": "HSE06, DD-r²SCAN, HISS and r²SCAN"}, "the_lower_barrier_on_the_curves_is": {"the hole's": "HSE06, DD-r²SCAN, HISS and r²SCAN"}, "the_electron's_capture_is": {"inverted": "HSE06, DD-r²SCAN, HISS and r²SCAN"}, "the_hole's_capture_is": {"inverted": "HSE06, DD-r²SCAN, HISS and r²SCAN"}, "range_of_λ_among_the_hybrids_as_percent_of_its_mean": 10}, "atoms_in_HSE06": {"orbital_that_takes_the_carrier": "By Löwdin's projections at x = 0.5 and one k-point, which can make like atoms differ, it has 44% on Mn1 (mostly d), 24% on N5 (mostly p), 8% on N6 (mostly p) and 8% on N7 (mostly p), and 2% on the half of the atoms that is furthest from the defect.", "bonds_and_near_distances_that_change_most_Å_from_+1_to_0": ["N5–Mn1 1.916 → 2.068", "N7–Mn1 1.966 → 2.064", "N6–Mn1 1.964 → 2.059", "N5–Ga2 1.972 → 1.897", "Ga3–N5 1.968 → 1.908", "Ga1–N6 1.970 → 1.911"], "columns": "atom | place at x = 0, in Å from the defect's middle | move to x = 1, in Å | moments at x = 0 and 1, in μB | Bader charges likewise", "nearest_atoms": ["Ge1 | -0.82 -1.40 0.00 | -0.01 0.01 0.00 | 0.02 0.02 | 2.12 2.12", "Mn1 | 0.82 1.40 0.00 | -0.03 -0.01 0.01 | 3.68 4.42 | 1.57 1.33", "N1 | -0.87 0.35 -0.62 | -0.05 -0.03 -0.03 | 0.07 0.06 | -1.70 -1.71", "N2 | -2.36 -2.29 -0.61 | -0.01 -0.01 0.00 | 0.01 0.00 | -1.68 -1.68", "N3 | 0.72 -2.28 -0.61 | 0.00 0.01 0.00 | 0.00 0.00 | -1.68 -1.68", "N4 | -0.81 -1.39 1.89 | -0.01 0.00 0.00 | 0.00 0.00 | -1.68 -1.68", "N5 | 0.81 1.39 1.92 | -0.03 -0.02 0.16 | -0.05 0.07 | -1.58 -1.72", "N6 | 0.76 3.26 -0.60 | 0.02 0.06 -0.07 | 0.05 0.07 | -1.67 -1.72", "N7 | 2.42 0.41 -0.60 | 0.06 -0.01 -0.07 | 0.05 0.07 | -1.67 -1.72", "Ga1 | 0.78 3.22 -2.57 | 0.01 0.01 -0.01 | 0.01 0.02 | 1.69 1.69", "Ga2 | -0.81 0.47 2.57 | 0.01 0.01 0.04 | 0.01 0.02 | 1.69 1.69", "Ga3 | 2.40 0.45 2.59 | -0.03 0.01 0.02 | 0.01 0.02 | 1.69 1.69"]}, "curves_in_HSE06": {"columns": "x | Q in u½Å | the cell's energy in eV above its own minimum, of Ge_Ga–Mn_Ga(+1) | of Ge_Ga–Mn_Ga(0). Brackets mark a point that the curve leaves out, as one charge's electrons are changing their state there or before it, and a dash one that wasn't obtained.", "points": ["-1.92 | -2.51 | 2.622 | (5.083)", "-1.45 | -1.90 | 1.420 | 3.785", "-0.98 | -1.29 | 0.620 | 2.431", "-0.51 | -0.66 | 0.155 | 1.364", "0.00 | 0.00 | 0.000 | 0.583", "0.25 | 0.33 | 0.035 | 0.323", "0.50 | 0.65 | 0.134 | 0.141", "0.75 | 0.98 | 0.293 | 0.035", "1.00 | 1.31 | 0.503 | 0.000", "1.50 | 1.96 | (1.015) | 0.133", "2.07 | 2.70 | – | 0.588", "2.66 | 3.49 | – | 1.386", "3.31 | 4.33 | – | 2.585"]}, "host_crystal": {"primitive_cell_Å": ["3.1839 0.0000 0.0000", "-1.5920 2.7574 0.0000", "0.0000 0.0000 5.1846"], "supercell_matrix": [[3, -1, 1], [-2, -3, 2], [1, -2, -2]], "nearest_image_Å": 12.6, "means_over_directions_in_r²SCAN": {"optical_permittivity": 5.43, "static_permittivity": 9.95, "mean_longitudinal_optical_phonon_meV": 91}, "masses_of_one_band_and_valley_in_HSE06": {"electron": {"density_of_states": 0.2, "harmonic_mean": 0.2}, "hole": {"density_of_states": 1.4, "harmonic_mean": 0.51}}}, "run_times": ["HSE06 relaxation and search for lower electronic states in our DFT code, 3 runs (156 atoms): 27 to 52 s each on one H100.", "HSE06 in our DFT code: both charges' relaxations, the points of both curves, and the searches for lower electronic states (156 atoms): 262 s on one H100.", "HSE06 relaxation of the perfect supercell, and band edges in the primitive cell, in our DFT code (156 atoms): 19 s on one H200.", "HSE06 electron–phonon couplings with the band edges in our DFT code (156 atoms): 163 s on one H100.", "DD-r²SCAN in our DFT code: both charges' relaxations, the points of both curves, and the searches for lower electronic states (156 atoms): 342 s on one H100.", "DD-r²SCAN relaxation of the perfect supercell, and band edges in the primitive cell, in our DFT code (156 atoms): 17 s on one H200.", "HISS in our DFT code: both charges' relaxations, the points of both curves, and the searches for lower electronic states (156 atoms): 461 s on one H100.", "HISS relaxation of the perfect supercell, and band edges in the primitive cell, in our DFT code (156 atoms): 28 s on one H200.", "r²SCAN in our DFT code: both charges' relaxations, the points of both curves, and the searches for lower electronic states (156 atoms): 1,464 s on 32 vCPUs (AMD EPYC 9755).", "r²SCAN relaxation of the perfect supercell, and band edges in the primitive cell, in our DFT code (156 atoms): 12 s on one H200."]}